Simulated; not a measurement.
{"formula": "KAuI3", "space_group": "P2_1/c", "property": "electric field gradients and quadrupole couplings", "method": {"name": "r²SCAN+rVV10", "program": "dft", "known_error": "These runs use's own PAW data, which differ from the ground state's."}, "notes": ["The gradients are for atoms at rest. Vzz is the tensor's principal value of largest size. A coupling is the size of eQVzz/h, for the isotope's tabulated quadrupole moment Q (Stone, IAEA, INDC(NDS)-0833, 2021). A site's number counts its element's sites in the structure's order.", "Spin–orbit coupling is left out, which can move the gradients at and beside Au and I. In our tests it moved some heavy elements' by next to nothing, and Bi's in Bi₂Se₃ by over half.", "The remaining notes are on the crystal's structure and ground state.", "With spin–orbit coupling a gap in r²SCAN+rVV10 is usually too narrow, so it needn't be nearer the real one than the gap without."], "caution": "Some of these results are doubtful; see the notes after them.", "values": {"sites": {"K": {"Vzz_1e21_V_per_m2": 0.31, "asymmetry": 0.94, "isotope": "39K", "quadrupole_coupling_size_MHz": 0.454, "highest_NQR_line_MHz": 0.259}, "Au1": {"Vzz_1e21_V_per_m2": -32.2, "asymmetry": 0.09, "Vzz_axis": "towards a neighbouring I", "isotope": "197Au", "quadrupole_coupling_size_MHz": 425, "highest_NQR_line_MHz": 213}, "Au2": {"Vzz_1e21_V_per_m2": 7.64, "asymmetry": 0.78, "Vzz_axis": "at 88° to its shortest bond (to I)", "isotope": "197Au", "quadrupole_coupling_size_MHz": 101, "highest_NQR_line_MHz": 55.5}, "I1": {"Vzz_1e21_V_per_m2": 77.5, "asymmetry": 0.06, "isotope": "127I", "quadrupole_coupling_size_MHz": 1290, "highest_NQR_line_MHz": 387}, "I2": {"Vzz_1e21_V_per_m2": 56.6, "asymmetry": 0.03, "isotope": "127I", "quadrupole_coupling_size_MHz": 941, "highest_NQR_line_MHz": 282}, "I3": {"Vzz_1e21_V_per_m2": 84.3, "asymmetry": 0.1, "isotope": "127I", "quadrupole_coupling_size_MHz": 1402, "highest_NQR_line_MHz": 420}}}, "structure": {"cell": {"a": 7.21, "b": 9.223, "c": 13.243, "beta": 121}, "sites": [["K", "4e", 0.1865, 0.1176, 0.7482], ["Au", "2a", 0, 0, 0], ["Au", "2d", 0.5, 0, 0.5], ["I", "4e", 0.1655, 0.1628, 0.4658], ["I", "4e", 0.2641, 0.6555, 0.4644], ["I", "4e", 0.3422, 0.5067, 0.7652]], "relaxed_in": "r²SCAN+rVV10", "starting_structure": "a measured one from the Crystallography Open Database"}, "ground_state": {"method": "r²SCAN+rVV10", "program": "dft", "energy_above_hull_meV_per_atom": 0, "magnetic_order": "none"}, "notes_on_the_results": {"notes": ["By Löwdin's projections in the DFT code, Au1's d orbitals hold 9.72 electrons, and dxy + dx²−y² − (dxz + dyz)/2 − dz² is +0.16, with z along the axis of Vzz; Au2's d orbitals hold 9.56 electrons, and dxy + dx²−y² − (dxz + dyz)/2 − dz² is −0.33, with z along the axis of Vzz. These counts move charge from anions to cations, so they compare only between sites with like neighbours, and to about 0.03 electron. A positive imbalance makes Vzz more positive, but uneven p orbitals, which aren't counted, often outweigh it.", "The gradient at Au1 and Au2 is less sure than the known error says. Those of linear gold(I) were 11 to 38% too small, and those of square-planar gold(III) up to 1.9 mm/s off, most of all where the measured one is near zero.", "Where the asymmetry is near 1, Vzz's sign and axis say little.", "The remaining notes are on the crystal's structure and ground state.", "The ground state's band edges weren't searched for again with spin–orbit coupling, so its gap with that may be too wide.", "In our tests on compounds of Rh, Ir, Pd, Pt or Au with oxygen or a halogen, so narrow a gap in r²SCAN+rVV10 was typically 45 to 65% narrower than HSE06's, which may itself be too wide."]}, "run_times": {"this_property": ["r²SCAN+rVV10 single point with electric field gradients (20 atoms, 48 k-points): 2.0 min on 4 vCPUs (Intel Xeon).", "r²SCAN+rVV10 single point (20 atoms, 48 k-points): 33 s on 16 vCPUs (AMD EPYC).", "Together these used 17 vCPU-minutes."]}}